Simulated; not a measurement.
{"formula": "Au4GeBi", "space_group": "F-43m", "property": "relaxed structure and formation energy", "method": {"name": "r²SCAN", "program": "dft", "known_error": "On alloys and other crystals with few anions or none in our tests, it missed measured formation enthalpies by 0.05 eV per atom and volumes by 1.5% on average. Its competing phases and elements may have used any of our builds. Put on one zero, their energies agreed within 0.13 meV per atom in nine of ten, but about one magnetic run in fifty ended in another state."}, "notes": ["A learned potential took the relaxation's first steps, and DFT finished it. No distortion of lower symmetry was looked for, except any that an order of spins or orbitals brings, so the crystal may be unstable against one.", "The values with spin–orbit coupling rest on a further run, with no atom moved. All the others leave it out. In our tests on four compounds of Pb, formation energies lay 0.12 eV per atom below measured enthalpies on average without the coupling, and 0.03 below with it.", "The hull is built from a list of measured and predicted phases of these elements, in the same method. Most of those were relaxed by a learned potential and then loosely by DFT, which in a few left the potential's cell as it was.", "In our tests the cohesive energies of 22 transition metals missed by 0.4 eV per atom on average, and a compound carries its elements' errors in proportion.", "Without spin–orbit coupling, which lowers free atoms of Tl, Pb, Bi and Po, the cohesive energy is too high.", "The states at the Fermi level are averaged over about 0.1 eV.", "The formation energy is relative to fcc Au, diamond Ge and rhombohedral Bi.", "Our list of phases has no other structure of this formula, so none was compared."], "structure": {"cell": {"a": 7.905}, "sites": [["Au", "16e", 0.6252, 0.6252, 0.6252], ["Ge", "4a", 0, 0, 0], ["Bi", "4c", 0.25, 0.25, 0.25]], "relaxed_in": "r²SCAN", "before_relaxation": {"source": "a calculated one from the Alexandria database", "space_group": "F-43m", "cell": {"a": 7.975}, "sites": [["Au", "16e", 0.6252, 0.6252, 0.6252], ["Ge", "4a", 0, 0, 0], ["Bi", "4c", 0.25, 0.25, 0.25]]}}, "values": {"formation_energy_eV_per_atom": 0.167, "energy_above_hull_meV_per_atom": 171, "cohesive_energy_eV_per_atom": 3.14, "band_gap_eV": 0.0, "states_at_fermi_level_per_eV_per_atom": 0.39, "unenhanced_sommerfeld_coefficient_mJ_per_K2_per_mol_of_atoms": 0.92, "density_g_per_cm3": 14.38, "volume_Å3_per_atom": 20.58, "magnetic_order": "none", "formation_energy_with_spin_orbit_eV_per_atom": 0.189, "band_gap_with_spin_orbit_eV": 0.0, "states_at_fermi_level_with_spin_orbit_per_eV_per_atom": 0.43, "dimensions_of_bonding": 3, "is_polar": false, "nearest_neighbours_Å": {"Au–Au": 2.79, "Au–Bi": 3.28, "Au–Ge": 3.28}, "neighbours": {"Au": "6 Au (3 at 2.79 and 3 at 2.80 Å), 3 Ge at 3.28 Å and 3 Bi at 3.28 Å [icosahedron]", "Ge": "12 Au at 3.28 Å and 4 Bi at 3.42 Å", "Bi": "12 Au at 3.28 Å and 4 Ge at 3.42 Å"}, "lowest_mixture_of_other_formulas": [{"formula": "Au", "share_of_atoms": 0.5}, {"formula": "AuBi", "space_group": "P6_3/mmc", "share_of_atoms": 0.333, "formation_energy_eV_per_atom": -0.012, "structure_is_from": "Alexandria"}, {"formula": "Ge", "share_of_atoms": 0.167}], "energy_above_that_mixture_meV_per_atom": 171}, "notes_on_the_results": {"notes": ["No lower state came from starting with parallel or opposed spins."]}, "run_times": {"relaxation_and_ground_state": ["The learned potential PET-MAD, first guess at the structure, which DFT may not use (6 atoms): 10 s on 4 vCPUs (AMD EPYC).", "r²SCAN single point, 8 runs: from 6 s (6 atoms, 432 k-points, light settings) to 72 s (12 atoms, 216 k-points, spin-polarised, light settings) on 4 vCPUs (Intel Xeon), summing to 2.8 min.", "r²SCAN single point (12 atoms, 256 k-points, spin-polarised, light settings): 25 s on 16 vCPUs (Intel Xeon).", "r²SCAN relaxation, 2 runs (6 atoms): 15 s (7×7×7 k-mesh, 5 steps) and 26 s (9×9×9 k-mesh, 4 steps) on 4 vCPUs (Intel Xeon).", "r²SCAN single point with band energies (6 atoms, 7×7×7 k-mesh, bands at 72 k-points): 33 s on 4 vCPUs (Intel Xeon).", "r²SCAN single point with density of states (6 atoms, 6×6×6 k-mesh, 12×12×12 k-mesh for the density of states): 17 s on 4 vCPUs (Intel Xeon).", "r²SCAN+SOC single point with density of states (6 atoms, 6×6×6 k-mesh, 12×12×12 k-mesh for the density of states): 17 s on 16 vCPUs (Intel Xeon).", "Together these used 29 vCPU-minutes."]}}